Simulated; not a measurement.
{"formula": "Cs2CaCrBr6", "space_group": "C2/m", "property": "band gap", "method": {"name": "HSE06, without phonons or spin–orbit coupling", "program": "dft", "known_error": "In our tests on 44 magnetic insulators of 3d metals, HSE06 missed the measured gap, mostly an edge of absorption, by 0.7 eV on average, and was usually too wide."}, "notes": ["Whether the gap is direct is judged in the zone of the magnetic cell, which is twice as large as the crystal's primitive cell and folds its bands.", "Excitations within a partly filled d shell can absorb light far below this gap.", "The remaining notes are on the crystal's structure and ground state.", "r²SCAN+U+rVV10 can choose the wrong magnetic order, or give one to a crystal that really has none.", "With a U, an order of the d orbitals can distort a crystal far more than it really does."], "caution": "The crystal's structure or ground state is in some doubt; see the notes after the results.", "values": {"band_gap_eV": 2.89, "gap_type": "indirect", "least_direct_gap_eV": 2.96, "sizes_of_the_largest_moments_within_atomic_spheres_μB": {"Cr": 3.58}}, "structure": {"cell": {"a": 13.382, "b": 7.496, "c": 6.8, "beta": 92.24}, "sites": [["Cs", "4i", 0.3255, 0, 0.2678], ["Ca", "2a", 0, 0, 0], ["Cr", "2c", 0, 0, 0.5], ["Br", "4i", 0.1759, 0, 0.7801], ["Br", "8j", 0.0777, 0.245, 0.2884]], "relaxed_in": "r²SCAN+U+rVV10 (U = 1 eV on Cr)", "starting_structure": "a calculated one from the Alexandria database"}, "ground_state": {"method": "r²SCAN+U+rVV10", "program": "dft", "energy_above_hull_meV_per_atom": 16, "band_gap_eV": 1.36, "magnetic_order": "antiferromagnetic", "kind_of_order_is_decided_in_this_method": false}, "notes_on_the_results": {"notes": ["The remaining notes are on the crystal's structure and ground state.", "The crystal's relaxation began in space group P-3m1 with 10 atoms in the primitive cell, and didn't keep that symmetry.", "The magnetic order is undecided, since the lowest states are too close to rank with confidence."]}, "run_times": {"this_property": ["HSE06 single point with band energies (20 atoms, 16 k-points, bands at 5 k-points, spin-polarised): 74 s on 32 vCPUs (Intel Xeon)."]}}